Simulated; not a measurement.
{"series": "Bilayers of one compound, octahedral (T), in which one layer is the mirror image of the other", "what_changes": "the compound", "about": "These values are gathered from the members' own records, and the series may have further members that aren't given here. A pair of members is compared in the methods that have both. The methods disagree on it if two put it in opposite orders, each by more than any stated margin, and it's otherwise too close to tell if one is within that margin. Signs are counted likewise. A percentage is null where the mean size is within the margin. Agreement between methods doesn't show that they're right.", "quantities": [{"quantity": "the size of the change in the potential's step between the two hollow stackings, in mV", "methods_and_checks": ["Plane-wave PAW DFT in VASP, for free-standing layers with static nuclei, each in its method's own structure. Any values in HSE06 or the RPA are instead single points on the r²SCAN+rVV10 structures. Each layer's type of structure is assumed, and it may never have been made in that form. r²SCAN+rVV10's steps are 10% off measured ones in bilayers and 20% in thicker stacks, for BN and dichalcogenides. It puts MoS₂'s above those of WS₂, MoSe₂ and WSe₂, where the one study of all four puts it lowest. Barriers, binding energies and gaps weren't checked against measurements, and the one wall's width that was is 51% too large. "], "members": [{"member": "Two layers of CdI₂-type ZnCl₂, antiparallel", "note": "Its own record lists a doubt.", "r²SCAN+rVV10": 5.0, "LDA": 3.1, "HSE06-D3(BJ)": 5.2}, {"member": "Two layers of PtS₂, antiparallel", "r²SCAN+rVV10": 191.3, "LDA": 280.2, "HSE06-D3(BJ)": 183.7}, {"member": "PtSSe (Se–Pt–S from the bottom) on PtSSe (S–Pt–Se from the bottom), antiparallel", "r²SCAN+rVV10": 150.6, "LDA": 222.3, "HSE06-D3(BJ)": 154.1}, {"member": "PtSSe (S–Pt–Se from the bottom) on PtSSe (Se–Pt–S from the bottom), antiparallel", "r²SCAN+rVV10": 193.0, "LDA": 256.6, "HSE06-D3(BJ)": 192.3}, {"member": "Two layers of MgCl₂, antiparallel", "r²SCAN+rVV10": 19.9, "LDA": 20.9, "HSE06-D3(BJ)": 19.1}, {"member": "Two layers of HfS₂, antiparallel", "r²SCAN+rVV10": 66.0, "LDA": 140.7, "HSE06-D3(BJ)": 48.7}, {"member": "Two layers of SnS₂, antiparallel", "r²SCAN+rVV10": 14.4, "LDA": 52.7, "HSE06-D3(BJ)": 11.3}, {"member": "HfSSe (Se–Hf–S from the bottom) on HfSSe (S–Hf–Se from the bottom), antiparallel", "r²SCAN+rVV10": 130.9, "LDA": 233.0, "HSE06-D3(BJ)": 114.1}, {"member": "HfSSe (S–Hf–Se from the bottom) on HfSSe (Se–Hf–S from the bottom), antiparallel", "r²SCAN+rVV10": 27.3, "LDA": 78.4, "HSE06-D3(BJ)": 13.3}, {"member": "Two layers of PtSe₂, antiparallel", "r²SCAN+rVV10": 161.2, "LDA": 219.3, "HSE06-D3(BJ)": 170.4}, {"member": "Two layers of CdI₂-type ZnBr₂, antiparallel", "note": "Its own record lists a doubt.", "r²SCAN+rVV10": 1.6, "LDA": 14.4, "HSE06-D3(BJ)": 1.8}, {"member": "ZrSSe (Se–Zr–S from the bottom) on ZrSSe (S–Zr–Se from the bottom), antiparallel", "r²SCAN+rVV10": 142.5, "LDA": 255.4, "HSE06-D3(BJ)": 124.8}, {"member": "ZrSSe (S–Zr–Se from the bottom) on ZrSSe (Se–Zr–S from the bottom), antiparallel", "r²SCAN+rVV10": 13.8, "LDA": 62.5, "HSE06-D3(BJ)": 0.9}, {"member": "SnSSe (Se–Sn–S from the bottom) on SnSSe (S–Sn–Se from the bottom), antiparallel", "r²SCAN+rVV10": 6.0, "LDA": 34.2, "HSE06-D3(BJ)": 7.3}, {"member": "SnSSe (S–Sn–Se from the bottom) on SnSSe (Se–Sn–S from the bottom), antiparallel", "r²SCAN+rVV10": 37.2, "LDA": 99.1, "HSE06-D3(BJ)": 26.4}, {"member": "Two layers of HfSe₂, antiparallel", "r²SCAN+rVV10": 119.9, "LDA": 221.7, "HSE06-D3(BJ)": 102.8}, {"member": "Two layers of ZrSe₂, antiparallel", "note": "In LDA a gap is under 0.15 eV, or closed. So small a gap is rough, since the k-mesh and the smearing can move it by a few hundredths of an eV or more. Its own record lists a doubt.", "r²SCAN+rVV10": 128.4, "LDA": 241.9, "HSE06-D3(BJ)": 110.8}, {"member": "Two layers of CdCl₂, antiparallel", "r²SCAN+rVV10": 29.6, "LDA": 16.9, "HSE06-D3(BJ)": 28.7}, {"member": "Two layers of SnSe₂, antiparallel", "r²SCAN+rVV10": 33.5, "LDA": 77.8, "HSE06-D3(BJ)": 28.9}, {"member": "Two layers of MgBr₂, antiparallel", "r²SCAN+rVV10": 9.6, "LDA": 0.6, "HSE06-D3(BJ)": 8.6}, {"member": "Two layers of CdBr₂, antiparallel", "r²SCAN+rVV10": 12.2, "LDA": 9.7, "HSE06-D3(BJ)": 11.6}, {"member": "Two layers of CdI₂-type ZnI₂, antiparallel", "note": "Its own record lists a doubt.", "r²SCAN+rVV10": 7.6, "LDA": 15.6, "HSE06-D3(BJ)": 9.9}, {"member": "Two layers of CdI₂-type CaCl₂, antiparallel", "r²SCAN+rVV10": 140.8, "LDA": 177.0, "HSE06-D3(BJ)": 134.9}, {"member": "Two layers of MgI₂, antiparallel", "r²SCAN+rVV10": 8.0, "LDA": 16.0, "HSE06-D3(BJ)": 9.3}, {"member": "Two layers of GeI₂, antiparallel", "r²SCAN+rVV10": 9.6, "LDA": 23.4, "HSE06-D3(BJ)": 10.3}, {"member": "Two layers of CdI₂-type CaBr₂, antiparallel", "r²SCAN+rVV10": 77.6, "LDA": 82.8, "HSE06-D3(BJ)": 74.9}, {"member": "Two layers of CdI₂, antiparallel", "r²SCAN+rVV10": 4.3, "LDA": 18.7, "HSE06-D3(BJ)": 6.5}, {"member": "BiTeCl (Cl–Bi–Te from the bottom) on BiTeCl (Te–Bi–Cl from the bottom), antiparallel", "r²SCAN+rVV10": 119.4, "LDA": 135.6, "HSE06-D3(BJ)": 123.3}, {"member": "BiTeCl (Te–Bi–Cl from the bottom) on BiTeCl (Cl–Bi–Te from the bottom), antiparallel", "r²SCAN+rVV10": 62.4, "LDA": 109.3, "HSE06-D3(BJ)": 62.7}, {"member": "BiTeBr (Br–Bi–Te from the bottom) on BiTeBr (Te–Bi–Br from the bottom), antiparallel", "r²SCAN+rVV10": 34.1, "LDA": 29.8, "HSE06-D3(BJ)": 33.0}, {"member": "BiTeBr (Te–Bi–Br from the bottom) on BiTeBr (Br–Bi–Te from the bottom), antiparallel", "r²SCAN+rVV10": 66.0, "LDA": 112.3, "HSE06-D3(BJ)": 66.4}, {"member": "Two layers of CdI₂-type PbCl₂, antiparallel", "r²SCAN+rVV10": 199.7, "LDA": 226.4, "HSE06-D3(BJ)": 201.1}, {"member": "BiTeI (I–Bi–Te from the bottom) on BiTeI (Te–Bi–I from the bottom), antiparallel", "r²SCAN+rVV10": 4.9, "LDA": 16.3, "HSE06-D3(BJ)": 7.6}, {"member": "BiTeI (Te–Bi–I from the bottom) on BiTeI (I–Bi–Te from the bottom), antiparallel", "r²SCAN+rVV10": 75.2, "LDA": 124.3, "HSE06-D3(BJ)": 74.0}, {"member": "Two layers of CdI₂-type PbBr₂, antiparallel", "r²SCAN+rVV10": 69.3, "LDA": 66.1, "HSE06-D3(BJ)": 68.7}, {"member": "Two layers of CaI₂, antiparallel", "r²SCAN+rVV10": 17.1, "LDA": 6.2, "HSE06-D3(BJ)": 17.7}], "agreement": {"margin": 1.0, "all methods": {"on_each_member's_sign": {"agree": 34, "disagree": 0, "too_close_to_tell": 2}, "on_each_pair's_order": {"agree": 499, "disagree": 106, "too_close_to_tell": 25}}, "LDA against r²SCAN+rVV10": {"on_each_member's_sign": {"agree": 35, "disagree": 0, "too_close_to_tell": 1}, "on_each_pair's_order": {"agree": 538, "disagree": 76, "too_close_to_tell": 16}, "mean_difference": 36.4, "mean_absolute_difference_as_percent_of_the_mean_size": 58.6, "mean_absolute_difference_in_changes_between_members_as_percent_of_their_mean_size": 59.8}, "HSE06-D3(BJ) against r²SCAN+rVV10": {"on_each_member's_sign": {"agree": 35, "disagree": 0, "too_close_to_tell": 1}, "on_each_pair's_order": {"agree": 590, "disagree": 19, "too_close_to_tell": 21}, "mean_difference": -3.47, "mean_absolute_difference_as_percent_of_the_mean_size": 7.7, "mean_absolute_difference_in_changes_between_members_as_percent_of_their_mean_size": 10.9}}}, {"quantity": "the barrier to sliding out of the lower hollow, in meV per cell"}, {"quantity": "the binding energy, in meV/Å²"}, {"quantity": "the spacing in the lower hollow, in Å", "methods_and_checks": ["Plane-wave PAW DFT in VASP, for free-standing layers with static nuclei, each in its method's own structure. Any values in HSE06 or the RPA are instead single points on the r²SCAN+rVV10 structures. Each layer's type of structure is assumed, and it may never have been made in that form. r²SCAN+rVV10's steps are 10% off measured ones in bilayers and 20% in thicker stacks, for BN and dichalcogenides. It puts MoS₂'s above those of WS₂, MoSe₂ and WSe₂, where the one study of all four puts it lowest. Barriers, binding energies and gaps weren't checked against measurements, and the one wall's width that was is 51% too large. "], "members": [{"member": "Two layers of CdI₂-type ZnCl₂, antiparallel", "note": "Its own record lists a doubt.", "r²SCAN+rVV10": 3.094, "LDA": 2.993}, {"member": "Two layers of PtS₂, antiparallel", "r²SCAN+rVV10": 2.922, "LDA": 2.634}, {"member": "PtSSe (Se–Pt–S from the bottom) on PtSSe (S–Pt–Se from the bottom), antiparallel", "r²SCAN+rVV10": 3.096, "LDA": 2.772}, {"member": "PtSSe (S–Pt–Se from the bottom) on PtSSe (Se–Pt–S from the bottom), antiparallel", "r²SCAN+rVV10": 2.822, "LDA": 2.538}, {"member": "Two layers of MgCl₂, antiparallel", "r²SCAN+rVV10": 3.127, "LDA": 2.973}, {"member": "Two layers of HfS₂, antiparallel", "r²SCAN+rVV10": 3.093, "LDA": 2.891}, {"member": "Two layers of SnS₂, antiparallel", "r²SCAN+rVV10": 3.064, "LDA": 2.772}, {"member": "HfSSe (Se–Hf–S from the bottom) on HfSSe (S–Hf–Se from the bottom), antiparallel", "r²SCAN+rVV10": 3.203, "LDA": 2.974}, {"member": "HfSSe (S–Hf–Se from the bottom) on HfSSe (Se–Hf–S from the bottom), antiparallel", "r²SCAN+rVV10": 3.099, "LDA": 2.9}, {"member": "Two layers of PtSe₂, antiparallel", "r²SCAN+rVV10": 2.977, "LDA": 2.65}, {"member": "Two layers of CdI₂-type ZnBr₂, antiparallel", "note": "Its own record lists a doubt.", "r²SCAN+rVV10": 3.294, "LDA": 3.149}, {"member": "ZrSSe (Se–Zr–S from the bottom) on ZrSSe (S–Zr–Se from the bottom), antiparallel", "r²SCAN+rVV10": 3.168, "LDA": 2.921}, {"member": "ZrSSe (S–Zr–Se from the bottom) on ZrSSe (Se–Zr–S from the bottom), antiparallel", "r²SCAN+rVV10": 3.07, "LDA": 2.863}, {"member": "SnSSe (Se–Sn–S from the bottom) on SnSSe (S–Sn–Se from the bottom), antiparallel", "r²SCAN+rVV10": 3.178, "LDA": 2.822}, {"member": "SnSSe (S–Sn–Se from the bottom) on SnSSe (Se–Sn–S from the bottom), antiparallel", "r²SCAN+rVV10": 3.001, "LDA": 2.681}, {"member": "Two layers of HfSe₂, antiparallel", "r²SCAN+rVV10": 3.199, "LDA": 2.976}, {"member": "Two layers of ZrSe₂, antiparallel", "note": "In LDA a gap is under 0.15 eV, or closed. So small a gap is rough, since the k-mesh and the smearing can move it by a few hundredths of an eV or more. Its own record lists a doubt.", "r²SCAN+rVV10": 3.164, "LDA": 2.926}, {"member": "Two layers of CdCl₂, antiparallel", "r²SCAN+rVV10": 2.977, "LDA": 2.842}, {"member": "Two layers of SnSe₂, antiparallel", "r²SCAN+rVV10": 3.107, "LDA": 2.707}, {"member": "Two layers of MgBr₂, antiparallel", "r²SCAN+rVV10": 3.302, "LDA": 3.138}, {"member": "Two layers of CdBr₂, antiparallel", "r²SCAN+rVV10": 3.181, "LDA": 3.024}, {"member": "Two layers of CdI₂-type ZnI₂, antiparallel", "note": "Its own record lists a doubt.", "r²SCAN+rVV10": 3.583, "LDA": 3.368}, {"member": "Two layers of CdI₂-type CaCl₂, antiparallel", "r²SCAN+rVV10": 2.93, "LDA": 2.767}, {"member": "Two layers of MgI₂, antiparallel", "r²SCAN+rVV10": 3.577, "LDA": 3.386}, {"member": "Two layers of GeI₂, antiparallel", "r²SCAN+rVV10": 3.468, "LDA": 3.222}, {"member": "Two layers of CdI₂-type CaBr₂, antiparallel", "r²SCAN+rVV10": 3.152, "LDA": 2.982}, {"member": "Two layers of CdI₂, antiparallel", "r²SCAN+rVV10": 3.494, "LDA": 3.279}, {"member": "BiTeCl (Cl–Bi–Te from the bottom) on BiTeCl (Te–Bi–Cl from the bottom), antiparallel", "r²SCAN+rVV10": 2.679, "LDA": 2.522}, {"member": "BiTeCl (Te–Bi–Cl from the bottom) on BiTeCl (Cl–Bi–Te from the bottom), antiparallel", "r²SCAN+rVV10": 3.319, "LDA": 2.985}, {"member": "BiTeBr (Br–Bi–Te from the bottom) on BiTeBr (Te–Bi–Br from the bottom), antiparallel", "r²SCAN+rVV10": 2.984, "LDA": 2.768}, {"member": "BiTeBr (Te–Bi–Br from the bottom) on BiTeBr (Br–Bi–Te from the bottom), antiparallel", "r²SCAN+rVV10": 3.281, "LDA": 2.942}, {"member": "Two layers of CdI₂-type PbCl₂, antiparallel", "r²SCAN+rVV10": 2.674, "LDA": 2.498}, {"member": "BiTeI (I–Bi–Te from the bottom) on BiTeI (Te–Bi–I from the bottom), antiparallel", "r²SCAN+rVV10": 3.362, "LDA": 3.116}, {"member": "BiTeI (Te–Bi–I from the bottom) on BiTeI (I–Bi–Te from the bottom), antiparallel", "r²SCAN+rVV10": 3.216, "LDA": 2.869}, {"member": "Two layers of CdI₂-type PbBr₂, antiparallel", "r²SCAN+rVV10": 2.984, "LDA": 2.765}, {"member": "Two layers of CaI₂, antiparallel", "r²SCAN+rVV10": 3.483, "LDA": 3.278}], "agreement": {"margin": 0.005, "all methods": {"on_each_member's_sign": {"agree": 36, "disagree": 0}, "on_each_pair's_order": {"agree": 537, "disagree": 73, "too_close_to_tell": 20}}, "LDA against r²SCAN+rVV10": {"on_each_member's_sign": {"agree": 36, "disagree": 0}, "on_each_pair's_order": {"agree": 541, "disagree": 67, "too_close_to_tell": 22}, "mean_difference": -0.234, "mean_absolute_difference_as_percent_of_the_mean_size": 7.4, "mean_absolute_difference_in_changes_between_members_as_percent_of_their_mean_size": 34.1}}}, {"quantity": "the gap in the hollow that is lower in r²SCAN+rVV10, in eV", "methods_and_checks": ["Plane-wave PAW DFT in VASP, for free-standing layers with static nuclei, each in its method's own structure. Any values in HSE06 or the RPA are instead single points on the r²SCAN+rVV10 structures. Each layer's type of structure is assumed, and it may never have been made in that form. r²SCAN+rVV10's steps are 10% off measured ones in bilayers and 20% in thicker stacks, for BN and dichalcogenides. It puts MoS₂'s above those of WS₂, MoSe₂ and WSe₂, where the one study of all four puts it lowest. Barriers, binding energies and gaps weren't checked against measurements, and the one wall's width that was is 51% too large. "], "members": [{"member": "Two layers of CdI₂-type ZnCl₂, antiparallel", "note": "Its own record lists a doubt.", "r²SCAN+rVV10": 5.202, "HSE06": 6.032}, {"member": "Two layers of PtS₂, antiparallel", "r²SCAN+rVV10": 1.356, "LDA": 0.916, "HSE06": 1.944}, {"member": "PtSSe (Se–Pt–S from the bottom) on PtSSe (S–Pt–Se from the bottom), antiparallel", "r²SCAN+rVV10": 1.286, "LDA": 0.81, "HSE06": 1.728}, {"member": "PtSSe (S–Pt–Se from the bottom) on PtSSe (Se–Pt–S from the bottom), antiparallel", "r²SCAN+rVV10": 0.928, "LDA": 0.516, "HSE06": 1.423}, {"member": "Two layers of MgCl₂, antiparallel", "r²SCAN+rVV10": 6.807, "LDA": 5.84, "HSE06": 7.348}, {"member": "Two layers of HfS₂, antiparallel", "r²SCAN+rVV10": 1.562, "LDA": 0.874, "HSE06": 2.037}, {"member": "Two layers of SnS₂, antiparallel", "r²SCAN+rVV10": 1.828, "LDA": 1.303, "HSE06": 2.334}, {"member": "HfSSe (Se–Hf–S from the bottom) on HfSSe (S–Hf–Se from the bottom), antiparallel", "r²SCAN+rVV10": 1.074, "LDA": 0.386, "HSE06": 1.47}, {"member": "HfSSe (S–Hf–Se from the bottom) on HfSSe (Se–Hf–S from the bottom), antiparallel", "r²SCAN+rVV10": 1.093, "LDA": 0.424, "HSE06": 1.482}, {"member": "Two layers of PtSe₂, antiparallel", "r²SCAN+rVV10": 0.848, "LDA": 0.392, "HSE06": 1.224}, {"member": "Two layers of CdI₂-type ZnBr₂, antiparallel", "note": "Its own record lists a doubt.", "r²SCAN+rVV10": 3.932, "LDA": 3.235, "HSE06": 4.699}, {"member": "ZrSSe (Se–Zr–S from the bottom) on ZrSSe (S–Zr–Se from the bottom), antiparallel", "r²SCAN+rVV10": 0.993, "LDA": 0.362, "HSE06": 1.401}, {"member": "ZrSSe (S–Zr–Se from the bottom) on ZrSSe (Se–Zr–S from the bottom), antiparallel", "r²SCAN+rVV10": 1.025, "LDA": 0.42, "HSE06": 1.426}, {"member": "SnSSe (Se–Sn–S from the bottom) on SnSSe (S–Sn–Se from the bottom), antiparallel", "r²SCAN+rVV10": 1.154, "LDA": 0.652, "HSE06": 1.562}, {"member": "SnSSe (S–Sn–Se from the bottom) on SnSSe (Se–Sn–S from the bottom), antiparallel", "r²SCAN+rVV10": 1.196, "LDA": 0.711, "HSE06": 1.616}, {"member": "Two layers of HfSe₂, antiparallel", "r²SCAN+rVV10": 0.866, "LDA": 0.174, "HSE06": 1.218}, {"member": "Two layers of ZrSe₂, antiparallel", "note": "In LDA a gap is under 0.15 eV, or closed. So small a gap is rough, since the k-mesh and the smearing can move it by a few hundredths of an eV or more. Its own record lists a doubt.", "r²SCAN+rVV10": 0.763, "LDA": 0.125, "HSE06": 1.126}, {"member": "Two layers of CdCl₂, antiparallel", "r²SCAN+rVV10": 4.447, "LDA": 3.704, "HSE06": 5.218}, {"member": "Two layers of SnSe₂, antiparallel", "r²SCAN+rVV10": 0.957, "LDA": 0.495, "HSE06": 1.318}, {"member": "Two layers of MgBr₂, antiparallel", "r²SCAN+rVV10": 5.522, "LDA": 4.589, "HSE06": 5.917}, {"member": "Two layers of CdBr₂, antiparallel", "r²SCAN+rVV10": 3.701, "LDA": 2.987, "HSE06": 4.307}, {"member": "Two layers of CdI₂-type ZnI₂, antiparallel", "note": "Its own record lists a doubt.", "r²SCAN+rVV10": 2.3, "LDA": 1.7, "HSE06": 2.867}, {"member": "Two layers of CdI₂-type CaCl₂, antiparallel", "r²SCAN+rVV10": 6.098, "LDA": 5.203, "HSE06": 7.103}, {"member": "Two layers of MgI₂, antiparallel", "r²SCAN+rVV10": 4.13, "LDA": 3.384, "HSE06": 4.488}, {"member": "Two layers of GeI₂, antiparallel", "r²SCAN+rVV10": 2.324, "LDA": 1.886, "HSE06": 2.705}, {"member": "Two layers of CdI₂-type CaBr₂, antiparallel", "r²SCAN+rVV10": 5.29, "LDA": 4.449, "HSE06": 6.124}, {"member": "Two layers of CdI₂, antiparallel", "r²SCAN+rVV10": 2.76, "LDA": 2.164, "HSE06": 3.293}, {"member": "BiTeCl (Cl–Bi–Te from the bottom) on BiTeCl (Te–Bi–Cl from the bottom), antiparallel", "r²SCAN+rVV10": 2.034, "LDA": 1.678, "HSE06": 2.351}, {"member": "BiTeCl (Te–Bi–Cl from the bottom) on BiTeCl (Cl–Bi–Te from the bottom), antiparallel", "r²SCAN+rVV10": 1.606, "LDA": 1.177, "HSE06": 1.881}, {"member": "BiTeBr (Br–Bi–Te from the bottom) on BiTeBr (Te–Bi–Br from the bottom), antiparallel", "r²SCAN+rVV10": 1.848, "LDA": 1.451, "HSE06": 2.139}, {"member": "BiTeBr (Te–Bi–Br from the bottom) on BiTeBr (Br–Bi–Te from the bottom), antiparallel", "r²SCAN+rVV10": 1.505, "LDA": 1.071, "HSE06": 1.761}, {"member": "Two layers of CdI₂-type PbCl₂, antiparallel", "r²SCAN+rVV10": 3.357, "LDA": 2.674, "HSE06": 3.939}, {"member": "BiTeI (I–Bi–Te from the bottom) on BiTeI (Te–Bi–I from the bottom), antiparallel", "r²SCAN+rVV10": 1.73, "LDA": 1.329, "HSE06": 1.978}, {"member": "BiTeI (Te–Bi–I from the bottom) on BiTeI (I–Bi–Te from the bottom), antiparallel", "r²SCAN+rVV10": 1.437, "LDA": 0.988, "HSE06": 1.671}, {"member": "Two layers of CdI₂-type PbBr₂, antiparallel", "r²SCAN+rVV10": 3.117, "LDA": 2.459, "HSE06": 3.591}, {"member": "Two layers of CaI₂, antiparallel", "r²SCAN+rVV10": 4.24, "LDA": 3.413, "HSE06": 4.892}]}, {"quantity": "a lone shear wall's width in the continuum model, in nm", "methods_and_checks": ["Plane-wave PAW DFT in VASP, for free-standing layers with static nuclei, each in its method's own structure. Any values in HSE06 or the RPA are instead single points on the r²SCAN+rVV10 structures. Each layer's type of structure is assumed, and it may never have been made in that form. r²SCAN+rVV10's steps are 10% off measured ones in bilayers and 20% in thicker stacks, for BN and dichalcogenides. It puts MoS₂'s above those of WS₂, MoSe₂ and WSe₂, where the one study of all four puts it lowest. Barriers, binding energies and gaps weren't checked against measurements, and the one wall's width that was is 51% too large. "], "members": [{"member": "Two layers of CdI₂-type ZnCl₂, antiparallel", "note": "Its own record lists a doubt.", "LDA": 3.53}, {"member": "Two layers of PtS₂, antiparallel", "r²SCAN+rVV10": 3.29, "LDA": 2.73}, {"member": "PtSSe (Se–Pt–S from the bottom) on PtSSe (S–Pt–Se from the bottom), antiparallel", "r²SCAN+rVV10": 3.44, "LDA": 2.68}, {"member": "PtSSe (S–Pt–Se from the bottom) on PtSSe (Se–Pt–S from the bottom), antiparallel", "r²SCAN+rVV10": 3.03, "LDA": 2.56}, {"member": "Two layers of MgCl₂, antiparallel", "r²SCAN+rVV10": 3.7, "LDA": 3.69}, {"member": "Two layers of HfS₂, antiparallel", "r²SCAN+rVV10": 4.97, "LDA": 4.97}, {"member": "Two layers of SnS₂, antiparallel", "r²SCAN+rVV10": 3.88, "LDA": 3.21}, {"member": "HfSSe (Se–Hf–S from the bottom) on HfSSe (S–Hf–Se from the bottom), antiparallel", "r²SCAN+rVV10": 4.71, "LDA": 4.31}, {"member": "HfSSe (S–Hf–Se from the bottom) on HfSSe (Se–Hf–S from the bottom), antiparallel", "r²SCAN+rVV10": 4.82, "LDA": 4.92}, {"member": "Two layers of PtSe₂, antiparallel", "r²SCAN+rVV10": 3.13, "LDA": 2.47}, {"member": "Two layers of CdI₂-type ZnBr₂, antiparallel", "note": "Its own record lists a doubt.", "LDA": 3.42}, {"member": "ZrSSe (Se–Zr–S from the bottom) on ZrSSe (S–Zr–Se from the bottom), antiparallel", "r²SCAN+rVV10": 4.53, "LDA": 4.13}, {"member": "ZrSSe (S–Zr–Se from the bottom) on ZrSSe (Se–Zr–S from the bottom), antiparallel", "r²SCAN+rVV10": 4.7, "LDA": 4.89}, {"member": "SnSSe (Se–Sn–S from the bottom) on SnSSe (S–Sn–Se from the bottom), antiparallel", "r²SCAN+rVV10": 3.86, "LDA": 2.95}, {"member": "SnSSe (S–Sn–Se from the bottom) on SnSSe (Se–Sn–S from the bottom), antiparallel", "r²SCAN+rVV10": 3.62, "LDA": 2.92}, {"member": "Two layers of HfSe₂, antiparallel", "r²SCAN+rVV10": 4.7, "LDA": 4.54}, {"member": "Two layers of ZrSe₂, antiparallel", "note": "In LDA a gap is under 0.15 eV, or closed. So small a gap is rough, since the k-mesh and the smearing can move it by a few hundredths of an eV or more. Its own record lists a doubt.", "r²SCAN+rVV10": 4.58, "LDA": 4.5}, {"member": "Two layers of CdCl₂, antiparallel", "r²SCAN+rVV10": 2.78, "LDA": 2.88}, {"member": "Two layers of SnSe₂, antiparallel", "r²SCAN+rVV10": 3.6, "LDA": 2.69}, {"member": "Two layers of MgBr₂, antiparallel", "r²SCAN+rVV10": 3.65, "LDA": 3.57}, {"member": "Two layers of CdBr₂, antiparallel", "r²SCAN+rVV10": 2.95, "LDA": 2.95}, {"member": "Two layers of CdI₂-type ZnI₂, antiparallel", "note": "Its own record lists a doubt.", "r²SCAN+rVV10": 2.94, "LDA": 3.11}, {"member": "Two layers of CdI₂-type CaCl₂, antiparallel", "r²SCAN+rVV10": 2.87, "LDA": 2.73}, {"member": "Two layers of MgI₂, antiparallel", "r²SCAN+rVV10": 3.55, "LDA": 3.27}, {"member": "Two layers of GeI₂, antiparallel", "r²SCAN+rVV10": 3.19, "LDA": 2.81}, {"member": "Two layers of CdI₂-type CaBr₂, antiparallel", "r²SCAN+rVV10": 3.06, "LDA": 2.87}, {"member": "Two layers of CdI₂, antiparallel", "r²SCAN+rVV10": 3.02, "LDA": 2.83}, {"member": "BiTeCl (Cl–Bi–Te from the bottom) on BiTeCl (Te–Bi–Cl from the bottom), antiparallel", "r²SCAN+rVV10": 2.65}, {"member": "BiTeCl (Te–Bi–Cl from the bottom) on BiTeCl (Cl–Bi–Te from the bottom), antiparallel", "r²SCAN+rVV10": 2.92}, {"member": "BiTeBr (Br–Bi–Te from the bottom) on BiTeBr (Te–Bi–Br from the bottom), antiparallel", "r²SCAN+rVV10": 3.09, "LDA": 2.86}, {"member": "BiTeBr (Te–Bi–Br from the bottom) on BiTeBr (Br–Bi–Te from the bottom), antiparallel", "r²SCAN+rVV10": 2.83, "LDA": 2.23}, {"member": "Two layers of CdI₂-type PbCl₂, antiparallel", "r²SCAN+rVV10": 1.87, "LDA": 1.77}, {"member": "BiTeI (I–Bi–Te from the bottom) on BiTeI (Te–Bi–I from the bottom), antiparallel", "r²SCAN+rVV10": 3.33, "LDA": 2.9}, {"member": "BiTeI (Te–Bi–I from the bottom) on BiTeI (I–Bi–Te from the bottom), antiparallel", "r²SCAN+rVV10": 2.68, "LDA": 2.08}, {"member": "Two layers of CdI₂-type PbBr₂, antiparallel", "r²SCAN+rVV10": 2.2, "LDA": 1.99}, {"member": "Two layers of CaI₂, antiparallel", "r²SCAN+rVV10": 3.09, "LDA": 2.8}]}]}